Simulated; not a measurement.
{"formula": "BaMoO4", "space_group": "I4_1/a", "property": "how the gap and the moments change with volume and pressure", "method": {"name": "a calculation under pressure, starting from the crystal as relaxed in LDA", "program": "our DFT code", "run_in": "LDA", "as_run": ["Our DFT code calculated the response to pressure, in LDA."], "in_general": "The crystal is held at 2% less and more volume, or 1% if its gap is narrow, with its shape and atoms relaxed, in the ground state's own method and magnetic order. The gap is that method's own, and not a hybrid's. No slope counts where the two sides differ widely, as when another band edge or spin state takes over. Our DFT code or VASP gives each cell's forces, stress, moments and levels. Our DFT code relaxes the atoms, and our own scripts do so for VASP, whose stress they correct for its cutoff. They also choose the cells and take differences."}, "notes": ["Our DFT code calculated the response to pressure, in LDA.", "These calculations were built for searches that have targets. A number that is said to meet or count for no target, or not to be judged, is one that we don't rely on."], "values": {"gap's_slope_with_the_logarithm_of_the_volume_in_eV": null, "gap's_slope_with_pressure_in_meV_per_GPa": null, "least_direct_gap's_slope_with_the_logarithm_of_the_volume_in_eV": 0.01, "growth_of_the_moments_for_1%_more_volume_in_%": null, "bulk_modulus_under_hydrostatic_pressure_in_GPa": 71}, "structure": {"origin_choice": 2, "cell": {"a": 5.515, "c": 12.362}, "sites": [["Ba", "4a", 0, 0.25, 0.125], ["Mo", "4b", 0, 0.25, 0.625], ["O", "16f", 0.1303, 0.0187, 0.7048]], "relaxed_in": "LDA", "starting_structure": "a measured one from the Crystallography Open Database"}, "notes_on_the_results": {"notes": ["Under pressure: with 2% less and more volume (steps of 0.02 in ln V), and the shape and atoms relaxed, the pressure changes by +1.48 and −1.36 GPa, which is a bulk modulus of 71.1 GPa. Each 1% of volume changes a by 0.25% and c by 0.49%.", "The LDA gap changes by −13 meV when squeezed and by +3 meV when stretched. Those make no single slope, as the bottom of the conduction bands moves to another k-point when stretched. The squeezed side alone gives a dE/d ln V of 0.65 eV and the stretched side 0.13, and neither counts for a target.", "The least direct gap changes by 0 meV when squeezed and by 0 meV when stretched, so its dE/d ln V is 0.01 eV and its dE/dP is −0.1 meV per GPa."]}, "run_times": {"this_calculation": ["Our DFT code, LDA relaxation in a fixed cell, 7 runs (12 atoms, 200 k-points): from 5 s (1 step) to 19 s (4 steps) on 16 vCPUs (Intel Xeon), summing to 80 s.", "Our DFT code, LDA single point with band energies, 3 runs (12 atoms, bands at 24 k-points): from 5 s (75 k-points) to 19 s (4×4×4 k-mesh) on 4 vCPUs (Intel Xeon), summing to 35 s.", "Together these used 24 vCPU-minutes."]}}